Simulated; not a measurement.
{"formula": "Ca2Mg3Ir", "space_group": "P6_3/mmc", "property": "relaxed structure and formation energy", "method": {"name": "r²SCAN", "program": "dft", "known_error": "On alloys and other crystals with few anions or none in our tests, it missed measured formation enthalpies by 0.05 eV per atom and volumes by 1.5% on average. Its competing phases and elements may have used any of our builds. Put on one zero, their energies agreed within 0.13 meV per atom in nine of ten, but about one magnetic run in fifty ended in another state."}, "notes": ["A learned potential took the relaxation's first steps, and DFT finished it. No distortion of lower symmetry was looked for, except any that an order of spins or orbitals brings, so the crystal may be unstable against one.", "The values with spin–orbit coupling rest on a further run, with no atom moved. All the others leave it out.", "The hull is built from a list of measured and predicted phases of these elements, in the same method. Most of those were relaxed by a learned potential and then loosely by DFT, which in a few left the potential's cell as it was.", "In our tests the cohesive energies of 22 transition metals missed by 0.4 eV per atom on average, and a compound carries its elements' errors in proportion.", "The states at the Fermi level are averaged over about 0.1 eV.", "The formation energy is relative to fcc Ca, hcp Mg and fcc Ir.", "Our list of phases has no other structure of this formula, so none was compared."], "structure": {"cell": {"a": 5.927, "c": 9.17}, "sites": [["Ca", "4f", "1/3", "2/3", 0.0508], ["Mg", "6h", 0.8426, 0.6852, 0.25], ["Ir", "2a", 0, 0, 0]], "relaxed_in": "r²SCAN", "before_relaxation": {"source": "a calculated one from the Open Quantum Materials Database", "space_group": "P6_3/mmc", "cell": {"a": 5.933, "c": 9.191}, "sites": [["Ca", "4f", "1/3", "2/3", 0.0516], ["Mg", "6h", 0.8415, 0.683, 0.25], ["Ir", "2a", 0, 0, 0]]}}, "values": {"formation_energy_eV_per_atom": -0.228, "energy_above_hull_meV_per_atom": 70, "cohesive_energy_eV_per_atom": 2.97, "band_gap_eV": 0.0, "states_at_fermi_level_per_eV_per_atom": 0.72, "unenhanced_sommerfeld_coefficient_mJ_per_K2_per_mol_of_atoms": 1.7, "density_g_per_cm3": 4.11, "volume_Å3_per_atom": 23.25, "magnetic_order": "none", "formation_energy_with_spin_orbit_eV_per_atom": -0.219, "band_gap_with_spin_orbit_eV": 0.0, "states_at_fermi_level_with_spin_orbit_per_eV_per_atom": 0.77, "dimensions_of_bonding": 3, "is_polar": false, "nearest_neighbours_Å": {"Mg–Ir": 2.8, "Mg–Mg": 2.8, "Ca–Mg": 3.3}, "neighbours": {"Ca": "9 Mg (3 at 3.30 and 6 at 3.48 Å), 3 Ir at 3.45 Å and 4 Ca (3 at 3.55 and 1 at 3.65 Å)", "Mg": "4 Mg (2 at 2.80 and 2 at 3.13 Å), 2 Ir at 2.80 Å and 6 Ca (2 at 3.30 and 4 at 3.48 Å) [icosahedron]", "Ir": "6 Mg at 2.80 Å and 6 Ca at 3.45 Å [icosahedron]"}, "lowest_mixture_of_other_formulas": [{"formula": "CaMg2Ir", "space_group": "Pnma", "share_of_atoms": 0.583, "formation_energy_eV_per_atom": -0.392, "structure_is_by_analogy": true}, {"formula": "CaMg2", "space_group": "P6_3/mmc", "share_of_atoms": 0.312, "formation_energy_eV_per_atom": -0.131, "structure_is_from": "the Materials Project"}, {"formula": "Ca4Ir", "space_group": "I4_1/amd", "share_of_atoms": 0.104, "formation_energy_eV_per_atom": -0.276, "structure_is_by_analogy": true}], "energy_above_that_mixture_meV_per_atom": 70}, "notes_on_the_results": {"notes": ["No lower state came from starting with parallel or opposed spins."]}, "run_times": {"relaxation_and_ground_state": ["The learned potential PET-MAD, first guess at the structure, which DFT may not use (12 atoms): 13 s on 4 vCPUs (AMD EPYC).", "r²SCAN single point, 6 runs (12 atoms): from 10 s (144 k-points, light settings) to 22 s (144 k-points, spin-polarised, light settings) on 4 vCPUs, summing to 96 s.", "r²SCAN single point, 3 runs (24 atoms, 72 k-points, spin-polarised, light settings): 10 to 21 s each on 16 vCPUs (AMD EPYC), summing to 43 s.", "r²SCAN relaxation (12 atoms, 196 k-points, 4 steps): 10 s on 16 vCPUs (AMD EPYC).", "r²SCAN single point with band energies (12 atoms, 245 k-points, bands at 88 k-points): 10 s on 16 vCPUs (AMD EPYC).", "r²SCAN single point with density of states (12 atoms, 100 k-points, 800-point k-mesh for the density of states): 23 s on 4 vCPUs (Intel Xeon).", "r²SCAN+SOC single point with density of states (12 atoms, 100 k-points, 800-point k-mesh for the density of states): 25 s on 16 vCPUs (AMD EPYC).", "Together these used 32 vCPU-minutes."]}}